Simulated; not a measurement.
{"formula": "LaPd2As2", "space_group": "P4/nmm", "property": "relaxed structure and formation energy", "method": {"name": "r²SCAN", "program": "dft", "known_error": "On compounds other than oxides and halides in our tests, it missed measured formation enthalpies by 0.06 eV per atom and volumes by 1.6% on average. Its competing phases and elements may have used any of our builds. Put on one zero, their energies agreed within 0.13 meV per atom in nine of ten, but about one magnetic run in fifty ended in another state."}, "notes": ["A learned potential took the relaxation's first steps, and DFT finished it. No distortion of lower symmetry was looked for, except any that an order of spins or orbitals brings, so the crystal may be unstable against one.", "The hull is built from a list of measured and predicted phases of these elements, in the same method. Most of those were relaxed by a learned potential and then loosely by DFT, which in a few left the potential's cell as it was.", "In our tests the cohesive energies of 22 transition metals missed by 0.4 eV per atom on average, and a compound carries its elements' errors in proportion.", "The states at the Fermi level are averaged over about 0.1 eV.", "A label such as Pd1 counts that element's sites, in the structure's order.", "The formation energy is relative to double hcp La, fcc Pd (ferromagnetic in r²SCAN, unlike the real metal; the moments lower that metal by about 10 meV per Pd atom) and black As (not its usual form)."], "structure": {"origin_choice": 2, "cell": {"a": 4.472, "c": 9.851}, "sites": [["La", "2c", 0.25, 0.25, 0.2501], ["Pd", "2a", 0.75, 0.25, 0], ["Pd", "2c", 0.25, 0.25, 0.6166], ["As", "2b", 0.75, 0.25, 0.5], ["As", "2c", 0.25, 0.25, 0.8686]], "relaxed_in": "r²SCAN", "before_relaxation": {"source": "a calculated one from the Alexandria database", "space_group": "P4/nmm", "origin_choice": 2, "cell": {"a": 4.484, "c": 9.951}, "sites": [["La", "2c", 0.25, 0.25, 0.2498], ["Pd", "2a", 0.75, 0.25, 0], ["Pd", "2c", 0.25, 0.25, 0.6185], ["As", "2b", 0.75, 0.25, 0.5], ["As", "2c", 0.25, 0.25, 0.8689]]}}, "values": {"formation_energy_eV_per_atom": -1.013, "energy_above_hull_meV_per_atom": 0, "cohesive_energy_eV_per_atom": 4.59, "band_gap_eV": 0.0, "states_at_fermi_level_per_eV_per_atom": 0.32, "unenhanced_sommerfeld_coefficient_mJ_per_K2_per_mol_of_atoms": 0.75, "density_g_per_cm3": 8.45, "volume_Å3_per_atom": 19.7, "magnetic_order": "none", "dimensions_of_bonding": 3, "is_polar": false, "nearest_neighbours_Å": {"Pd–As": 2.48, "La–As": 3.33}, "neighbours": {"La": "8 As (4 at 3.33 and 4 at 3.37 Å) and 9 Pd (4 at 3.33, 4 at 3.42 and 1 at 3.61 Å) [1 more As at 3.76 Å]", "Pd1": "4 As at 2.58 Å, 4 Pd at 3.16 Å and 4 La at 3.33 Å [PdAs₄ tetrahedron, angles 105 to 120°]", "Pd2": "5 As (1 at 2.48 and 4 at 2.51 Å) and 5 La (4 at 3.42 and 1 at 3.61 Å) [distorted PdAs₅ square pyramid]", "As1": "4 Pd at 2.51 Å and 4 La at 3.33 Å", "As2": "5 Pd (1 at 2.48 and 4 at 2.58 Å) and 4 La at 3.37 Å"}, "lowest_mixture_of_other_formulas": [{"formula": "LaPd3As2", "space_group": "C2/m", "share_of_atoms": 0.72, "formation_energy_eV_per_atom": -0.926, "structure_is_by_analogy": true}, {"formula": "LaAs", "space_group": "Fm-3m", "share_of_atoms": 0.16, "formation_energy_eV_per_atom": -1.838, "structure_is_from": "the Materials Project"}, {"formula": "PdAs2", "space_group": "Pa-3", "share_of_atoms": 0.12, "formation_energy_eV_per_atom": -0.345, "structure_is_from": "the Materials Project"}], "energy_above_that_mixture_meV_per_atom": -12}, "measured": ["Measured on LaPd2As2 (ThCr2Si2 type, collapsed tetragonal, I4/mmm): Sommerfeld coefficient 1.11 mJ/(K²·mol of atoms) (specific heat).", "Measured on LaPd2As2 (collapsed 122 structure): band gap 0 eV (a metal, no gap)."], "notes_on_the_results": {"notes": ["Through its 8 As, La shares faces with 4 La and 5 Pd, edges with 4 La and 4 Pd, and corners with 4 La and 12 Pd. Through its 4 As, Pd1 shares edges with 4 La and 4 Pd, and corners with 8 La and 8 Pd (Pd–As–Pd 120°). Through its 5 As, Pd2 shares faces with 5 La, edges with 4 Pd, and corners with 4 La and 8 Pd (Pd–As–Pd 120 to 126°).", "Another structure of this formula, one from the Materials Project in space group I4/mmm, lies 24 meV per atom above the crystal.", "The relaxed crystal is itself among the listed phases, one built by analogy with a form of LaNi₂As₂.", "No lower state came from starting with parallel spins."]}, "run_times": {"relaxation_and_ground_state": ["The learned potential PET-MAD, first guess at the structure, which DFT may not use (10 atoms): 13 s on 4 vCPUs (AMD EPYC).", "r²SCAN single point, 5 runs (10 atoms): from 11 s (75 k-points, spin-polarised) to 21 s (192 k-points, spin-polarised, light settings) on 4 vCPUs (AMD EPYC), summing to 79 s.", "r²SCAN relaxation (10 atoms, 196 k-points, 5 steps): 18 s on 4 vCPUs (AMD EPYC).", "r²SCAN relaxation (10 atoms, 432 k-points, 4 steps): 8 s on 16 vCPUs (AMD EPYC).", "r²SCAN single point with band energies (10 atoms, 256 k-points, bands at 115 k-points): 11 s on 16 vCPUs (AMD EPYC).", "Together these used 12 vCPU-minutes."]}}